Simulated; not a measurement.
{"formula": "Na2MnSiO4", "space_group": "Pc", "property": "phonon spectrum", "method": {"name": "harmonic phonons by finite displacements in r²SCAN+U", "program": "The DFT code for the forces and phonopy 4.13 for the interpolation, with our own scripts for the force constants and sums", "known_error": "In our tests of r²SCAN on magnetic insulators, mostly with a U, the highest optical frequency at Γ, without any longitudinal shift, was typically 1% from the measured one and at worst 35% (17 crystals), and the entropy, which lacks the spins' part, up to 22% too low (4)."}, "notes": ["The force constants are from frozen waves at 8 distinct wavevectors, on a superlattice that is at least 10 Å across.", "The LO–TO splitting is from Born charges and ε∞ found by perturbation theory with PBEsol+U, on the crystal as relaxed in PBEsol+U, with a U of 3.9 eV on Mn, so the longitudinal modes and the highest frequency are less sure than the rest.", "The optical frequencies at Γ are without the shift of the longitudinal modes.", "The sums over the modes are given whether or not the crystal survives to each temperature, and leave out anharmonicity, thermal expansion and the spins' part.", "An instability between the calculated wavevectors could be missed, as could a weak one to a uniform strain.", "The Debye temperature is that of a Debye spectrum with the same mean frequency, and can lie far from the usual one, which rests on the sound waves.", "The dispersion's lines are in the reciprocal axes of the conventional cell, and run from Γ up to the wave that doubles the primitive cell. A point with * is interpolated, which is least sure for the lowest branches, and can make a real mode imaginary. At ζ = 0 the longitudinal modes have their shift for that direction.", "Wavevectors q are in the reciprocal axes of the conventional cell.", "The remaining notes are on the crystal's structure and ground state.", "In our tests on oxides of divalent Mn or Ni, the gap in r²SCAN with a U was mostly too narrow, by up to 1.8 eV.", "r²SCAN+U can choose the wrong magnetic order, or give one to a crystal that really has none."], "values": {"has_imaginary_modes": false, "highest_frequency_cm-1": 978, "optical_frequencies_at_gamma_cm-1": [96, 104, 115, 146, 152, 162, 164, 173, 183, 190, 196, 200, 208, 223, 233, 239, 247, 259, 260, 264, 288, 301, 304, 324, 325, 356, 356, 382, 383, 448, 451, 503, 505, 528, 534, 542, 570, 838, 839, 867, 877, 880, 882, 894, 938], "highest_longitudinal_frequency_at_gamma_cm-1": 975, "frequencies_at_zone_boundary_cm-1": {"q = (1/2, 0, 0)": [54, 69, 87, 89, 104, 112, 117, 124, 142, 159, 165, 182, 199, 204, 211, 221, 222, 226, 243, 250, 258, 269, 273, 276, 304, 307, 316, 328, 360, 367, 380, 391, 454, 465, 500, 512, 541, 541, 558, 564, 836, 842, 872, 872, 887, 895, 948, 950], "q = (1/2, 0, 1/2)": [64, 64, 78, 78, 98, 98, 112, 112, 145, 145, 169, 169, 198, 198, 209, 209, 223, 223, 243, 243, 275, 275, 290, 290, 308, 308, 323, 323, 362, 362, 387, 387, 456, 456, 505, 505, 544, 544, 557, 557, 840, 840, 873, 873, 890, 890, 950, 950], "q = (0, 1/2, 0)": [65, 73, 76, 89, 101, 124, 131, 132, 151, 153, 169, 182, 194, 195, 207, 216, 225, 230, 242, 243, 260, 265, 266, 282, 307, 322, 328, 332, 353, 357, 383, 390, 454, 462, 503, 507, 532, 538, 556, 567, 836, 843, 876, 882, 885, 888, 922, 978], "q = (1/2, 1/2, 1/2)": [78, 78, 88, 88, 109, 109, 127, 127, 131, 131, 165, 165, 188, 188, 199, 199, 236, 236, 243, 243, 263, 263, 276, 276, 305, 305, 332, 332, 361, 361, 399, 399, 460, 460, 506, 506, 541, 541, 556, 556, 838, 838, 884, 884, 891, 891, 950, 950], "q = (0, 1/2, 1/2)": [79, 79, 92, 92, 117, 117, 135, 135, 154, 154, 182, 182, 197, 197, 219, 219, 231, 231, 241, 241, 260, 260, 270, 270, 297, 297, 328, 328, 356, 356, 384, 384, 459, 459, 508, 508, 531, 531, 564, 564, 839, 839, 873, 873, 886, 886, 953, 953], "q = (1/2, 1/2, 0)": [80, 84, 93, 104, 108, 124, 135, 135, 143, 150, 159, 169, 182, 189, 199, 206, 214, 223, 252, 255, 260, 266, 274, 278, 297, 299, 329, 334, 358, 365, 390, 397, 441, 481, 494, 515, 534, 536, 562, 563, 838, 840, 886, 888, 893, 897, 939, 944], "q = (0, 0, 1/2)": [83, 83, 85, 85, 126, 126, 134, 134, 168, 168, 184, 184, 200, 200, 208, 208, 220, 220, 232, 232, 253, 253, 271, 271, 305, 305, 340, 340, 364, 364, 383, 383, 449, 449, 506, 506, 531, 531, 571, 571, 839, 839, 872, 872, 889, 889, 949, 949]}, "dispersion_cm-1": {"(ζ, 0, 0)": {"ζ = 0": [0, 0, 0, 96, 104, 115, 146, 152, 163, 164, 173, 183, 190, 200, 200, 211, 223, 235, 239, 247, 259, 260, 288, 294, 301, 314, 324, 336, 356, 363, 383, 383, 448, 455, 503, 508, 529, 534, 562, 570, 838, 840, 870, 877, 880, 894, 938, 959], "ζ = 1/4*": [59, 60, 86, 95, 100, 116, 121, 133, 150, 159, 169, 173, 186, 193, 208, 215, 224, 233, 239, 245, 262, 268, 276, 290, 305, 310, 323, 329, 361, 362, 382, 387, 453, 454, 503, 510, 531, 535, 563, 570, 838, 841, 871, 875, 883, 898, 940, 956], "ζ = 1/2": [54, 69, 87, 89, 104, 112, 117, 124, 142, 159, 165, 182, 199, 204, 211, 221, 222, 226, 243, 250, 258, 269, 273, 276, 304, 307, 316, 328, 360, 367, 380, 391, 454, 465, 500, 512, 541, 541, 558, 564, 836, 842, 872, 872, 887, 895, 948, 950]}, "(0, ζ, 0)": {"ζ = 0": [0, 0, 0, 96, 104, 115, 146, 152, 162, 164, 173, 184, 190, 196, 200, 208, 227, 233, 239, 248, 260, 264, 270, 288, 304, 318, 325, 347, 356, 364, 382, 383, 451, 464, 505, 507, 528, 542, 542, 572, 838, 839, 867, 877, 882, 893, 928, 975], "ζ = 1/4*": [42, 48, 79, 95, 108, 123, 134, 141, 149, 159, 173, 178, 179, 192, 203, 208, 233, 239, 244, 247, 261, 264, 268, 284, 304, 322, 328, 338, 355, 359, 382, 388, 453, 462, 504, 507, 529, 540, 549, 570, 836, 841, 873, 879, 883, 891, 925, 976], "ζ = 1/2": [65, 73, 76, 89, 101, 124, 131, 132, 151, 153, 169, 182, 194, 195, 207, 216, 225, 230, 242, 243, 260, 265, 266, 282, 307, 322, 328, 332, 353, 357, 383, 390, 454, 462, 503, 507, 532, 538, 556, 567, 836, 843, 876, 882, 885, 888, 922, 978]}, "(0, 0, ζ)": {"ζ = 0": [0, 0, 0, 96, 104, 115, 146, 153, 163, 164, 173, 183, 190, 196, 200, 209, 223, 233, 247, 254, 259, 260, 269, 288, 301, 305, 324, 342, 356, 373, 382, 383, 448, 451, 503, 505, 530, 534, 569, 570, 838, 839, 869, 880, 882, 894, 938, 953], "ζ = 1/4*": [42, 44, 71, 105, 108, 130, 133, 146, 159, 168, 174, 189, 189, 198, 200, 213, 227, 227, 240, 244, 256, 256, 268, 279, 305, 305, 331, 342, 359, 370, 382, 383, 448, 451, 504, 506, 530, 533, 570, 570, 838, 839, 870, 876, 884, 893, 942, 953], "ζ = 1/2": [83, 83, 85, 85, 126, 126, 134, 134, 168, 168, 184, 184, 200, 200, 208, 208, 220, 220, 232, 232, 253, 253, 271, 271, 305, 305, 340, 340, 364, 364, 383, 383, 449, 449, 506, 506, 531, 531, 571, 571, 839, 839, 872, 872, 889, 889, 949, 949]}}, "density_of_states": {"bin_width_cm-1": 50, "percent_of_modes": [1, 8, 10, 11, 12, 9, 8, 8, 1, 4, 8, 4, 0, 0, 0, 0, 4, 8, 3, 2]}, "mean_frequency_cm-1": 381, "mean_frequency_by_element_cm-1": {"Na": 207, "Mn": 204, "Si": 576, "O": 463}, "debye_temperature_of_the_mean_frequency_K": 730, "widest_gap_cm-1": 264, "branch_groups": [{"branches": 28, "range_cm-1": [0, 347], "kinetic_energy_percent": {"Na": 42, "O": 32, "Mn": 19}}, {"branches": 4, "range_cm-1": [353, 400], "kinetic_energy_percent": {"O": 80, "Mn": 11}}, {"branches": 2, "range_cm-1": [441, 481], "kinetic_energy_percent": {"O": 91}}, {"branches": 2, "range_cm-1": [494, 516], "kinetic_energy_percent": {"O": 73, "Si": 22}}, {"branches": 4, "range_cm-1": [528, 572], "kinetic_energy_percent": {"O": 78, "Si": 18}}, {"branches": 2, "range_cm-1": [836, 843], "kinetic_energy_percent": {"O": 97}}, {"branches": 4, "range_cm-1": [867, 900], "kinetic_energy_percent": {"O": 57, "Si": 43}}, {"branches": 2, "range_cm-1": [922, 978], "kinetic_energy_percent": {"O": 58, "Si": 42}}], "zero_point_energy_meV_per_atom": 70.8, "vibrational_free_energy_meV_per_atom": {"50 K": 71, "100 K": 69, "200 K": 59, "298 K": 42, "600 K": -45, "1000 K": -216}, "vibrational_entropy_J_per_K_mol_atoms": {"50 K": 1.4, "100 K": 5.2, "200 K": 13.3, "298 K": 20.0, "600 K": 34.6, "1000 K": 46.6}, "isochoric_heat_capacity_J_per_K_mol_atoms": {"50 K": 3.1, "100 K": 8.4, "200 K": 15.1, "298 K": 18.6, "600 K": 22.7, "1000 K": 24.1}, "isochoric_specific_heat_at_298_K_J_per_g_K": 0.77, "mean_on_site_force_constant_N_per_m": {"Na": 66, "Mn": 182, "Si": 711, "O": 267}, "rms_displacement_along_one_axis_at_298_K_Å": {"Na": 0.119, "Mn": 0.095, "Si": 0.08, "O": 0.107}, "rms_displacement_along_one_axis_at_0_K_Å": {"Na": 0.065, "Mn": 0.046, "Si": 0.043, "O": 0.061}, "rms_displacement_by_axis_at_298_K_Å": {"Na": {"a": 0.129, "b": 0.118, "c": 0.117}, "Mn": {"a": 0.099, "b": 0.092, "c": 0.098}, "Si": {"a": 0.082, "b": 0.079, "c": 0.081}, "O": {"a": 0.112, "b": 0.107, "c": 0.106}}}, "structure": {"cell": {"a": 5.327, "b": 5.636, "c": 8.753, "beta": 127.24}, "sites": [["Na", "2a", 0, 0.1642, 0], ["Na", "2a", 0.2517, 0.3187, 0.7554], ["Mn", "2a", 0.7369, 0.3181, 0.2472], ["Si", "2a", 0.4858, 0.1843, 0.5016], ["O", "2a", 0.1601, 0.2036, 0.4811], ["O", "2a", 0.4206, 0.2959, 0.3075], ["O", "2a", 0.5884, 0.0953, 0.0224], ["O", "2a", 0.7641, 0.3312, 0.6946]], "relaxed_in": "r²SCAN+U (U = 1.7 eV on Mn)", "starting_structure": "a calculated one from the Open Quantum Materials Database"}, "ground_state": {"method": "r²SCAN+U", "program": "dft", "energy_above_hull_meV_per_atom": 0, "magnetic_order": "antiferromagnetic"}, "notes_on_the_results": {"notes": ["The zone's boundary is listed only where a wave doubles the cell. The softest mode there has 42% of its kinetic energy on O, 36% on Na and 22% on Mn.", "The forces are those of its calculated antiferromagnetic order at 0 K."]}, "run_times": {"this_property": ["r²SCAN+U single point, 217 runs (spin-polarised): from 21 s (32 atoms, 48 k-points) to 1.8 min (64 atoms, 24 k-points) on 16 vCPUs, summing to 3.4 h.", "PBEsol+U single point (32 atoms, 3×3×3 k-mesh, spin-polarised): 37 s on 4 vCPUs (AMD EPYC).", "PBEsol+U single point (32 atoms, 120 k-points, spin-polarised): 29 s on 16 vCPUs (AMD EPYC).", "PBEsol+U relaxation (32 atoms, 3×3×3 k-mesh, spin-polarised, 5 steps): 18 s on 16 vCPUs (AMD EPYC).", "PBEsol+U single point with band energies, 2 runs (32 atoms, 120 k-points, spin-polarised): 35 s (bands at 10 k-points) and 43 s (bands at 44 k-points) on 16 vCPUs (AMD EPYC).", "PBEsol+U DFPT permittivity and Born charges with their ground state (32 atoms, 36 k-points, further k-points of its own for the field's response, spin-polarised): 59 s on 16 vCPUs (AMD EPYC).", "phonopy, phonon spectrum and thermal properties from given force constants (16 atoms): 4 s on 4 vCPUs (AMD EPYC).", "phonopy, phonon density of states from given force constants (16 atoms): 3 s on 4 vCPUs (AMD EPYC).", "phonopy, phonon dispersion from given force constants (16 atoms): 2 s on 4 vCPUs (AMD EPYC).", "Together these used 55 vCPU-hours."]}}